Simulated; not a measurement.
{"formula": "Co2TiAl", "space_group": "Fm-3m", "property": "surface energy and work function", "of": {"face": "(1 1 1)", "terminations": ["half a plane of Co, with Al at 0.84 Å beneath it as cut", "half a plane of Co, with Ti at 0.84 Å beneath it as cut"]}, "method": {"name": "r²SCAN on a slab", "program": "dft", "known_error": "In our r²SCAN tests on four faces of Fe and Ni, work functions were 0.25 to 1.0 eV too low, and Fe's mean surface energy matched measurement; other magnets' are untested."}, "notes": ["Those differ slightly, which adds to the error of any difference between the runs, and can by itself fail a check.", "The slab was started in the crystal's magnetic order, and no other was tried at the face.", "The surface stress is rough: in our test on one face of a metal, it went from 0.8 to 1.9 N/m with the mesh and the thickness.", "The moments are sizes, for each element's outermost atoms, however deep those lie. Each is within a sphere whose radius is about 0.4 of its atom's shortest bond, so a change in that bond at the face changes the value by that alone.", "The cut leaves half of one plane on each side, and a face that ends in a whole plane can have very different values.", "The slab's two sides differ, so its energy and stress are their means, and any pair of numbers is in the order of the terminations.", "The slab is bare and stoichiometric. A learned potential (PET-OMat) chose its cut and starting positions, from which r²SCAN relaxed it, with its middle held. A reconstruction may have been missed, and no other thickness was tried.", "The remaining notes are on the crystal's structure and ground state.", "r²SCAN can give a metal moments that are too large, or that the real one lacks, and can choose the wrong order."], "caution": "The crystal's structure or ground state is in some doubt; see the notes after the results.", "structure": {"cell": {"a": 5.82}, "sites": [["Co", "8c", 0.25, 0.25, 0.25], ["Ti", "4a", 0, 0, 0], ["Al", "4b", 0.5, 0.5, 0.5]], "relaxed_in": "r²SCAN", "starting_structure": "a calculated one from the Materials Project", "slab": {"atoms": 32, "thickness_A": 13.4, "surface_cell": {"a": 4.16, "b": 7.05, "gamma": 90.0}}}, "values": {"mean_surface_energy_J_per_m2": 2.91, "work_function_eV": [4.03, 3.65], "mean_tensile_surface_stress_averaged_over_directions_N_per_m": 2.2, "outer_atoms_move_out_from_slab_middle_A": [{"Co": -0.22}, {"Co": -0.17}], "moment_within_spheres_of_topmost_atoms_μB": [{"Co": 1.76}, {"Co": 1.69}], "their_moment_within_spheres_in_the_crystal_μB": [{"Co": 1.11}, {"Co": 1.11}]}, "ground_state": {"method": "r²SCAN", "program": "dft", "energy_above_hull_meV_per_atom": 0, "magnetic_order": "antiferromagnetic"}, "notes_on_the_results": {"notes": ["The cut breaks 20.5 Co–Al (2.52 Å), 20.5 Co–Co (2.85 to 2.94 Å), 20.5 Co–Ti (2.52 Å) and 20.5 Ti–Al (2.85 to 2.94 Å) bonds per nm², for the two new faces together.", "Another cut of this face gives 2.86 J/m², as the mean of its two sides.", "Another cut of this face gives 3.01 J/m².", "The remaining notes are on the crystal's structure and ground state.", "In its magnetic order, a distortion strains the crystal by up to 2.2%, which is averaged out in the structure that is given."]}, "run_times": {"this_property": ["The learned potential PET-OMat, first guess at the structure, which DFT may not use (8 atoms): 9 s on 4 vCPUs (AMD EPYC).", "The learned potential PET-OMat, screening and relaxations of candidate slabs, 3 runs (at most 96 atoms): from 35 s (1 face) to 88 s (7 faces) on 16 vCPUs (AMD EPYC), summing to 2.8 min.", "r²SCAN relaxation in a fixed cell, 4 runs (spin-polarised, cell with vacuum): from 24 s (16 atoms, 81 k-points, 5 steps) to 2.3 min (32 atoms, 54 k-points, 6 steps) on 16 vCPUs (AMD EPYC), summing to 4.6 min.", "r²SCAN single point, 11 runs (spin-polarised): from 13 s (8 atoms, 2,028 k-points) to 5.4 min (32 atoms, 104 k-points, cell with vacuum) on 16 vCPUs, summing to 18 min.", "r²SCAN relaxation in a fixed cell (64 atoms, 27 k-points, spin-polarised, cell with vacuum, 5 steps): 33 min on 16 vCPUs (AMD EPYC).", "r²SCAN relaxation in a fixed cell (32 atoms, 54 k-points, spin-polarised, cell with vacuum, 5 steps): 32 min on 32 vCPUs (AMD EPYC).", "r²SCAN relaxation in a fixed cell, with its SCF unconverged (32 atoms, 54 k-points, spin-polarised, cell with vacuum): 14 min on 16 vCPUs (AMD EPYC).", "Together these used 36 vCPU-hours.", "These runs were for 6 cuts of its faces together."]}}